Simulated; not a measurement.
{"formula": "SrSn(AsO4)2", "space_group": "C2/m", "property": "spin–orbit splittings at the band edges", "method": {"name": "r²SCAN with spin–orbit coupling", "program": "dft", "known_error": "In our tests on 11 semiconductors with no atom heavier than tellurium, r²SCAN's split-off energies were typically 5% under the measured ones (in Carrier and Wei, arXiv:cond-mat/0403409), while its gaps are usually too narrow, and its spin splittings have had only one test against measurement (Sakano et al., arXiv:1205.3005)."}, "notes": ["The bands, and so the gap, were made self-consistent with spin–orbit coupling, with no atom moved.", "The crystal has an inversion, which with time reversal keeps every level twofold, so no band's spins are split.", "Coordinates of k are in the reciprocal axes of the conventional cell.", "The remaining notes are on the crystal's structure and ground state.", "The gap in r²SCAN is typically 20 to 30% too narrow, by our tests."], "structure": {"cell": {"a": 8.182, "b": 5.52, "c": 7.607, "beta": 93.35}, "sites": [["Sr", "2a", 0, 0, 0], ["Sn", "2c", 0, 0, 0.5], ["As", "4i", 0.3707, 0, 0.7181], ["O", "4i", 0.2455, 0, 0.5344], ["O", "4i", 0.2979, 0, 0.916], ["O", "8j", 0.0098, 0.2471, 0.296]], "relaxed_in": "r²SCAN", "starting_structure": "a calculated one, made by putting other elements into a structure from the Materials Project or the Crystallography Open Database and relaxing it with the learned potential PET-OMat"}, "values": {"r²SCAN_gap_without_the_coupling_eV": 3.47, "r²SCAN_gap_with_the_coupling_eV": 3.47, "valence_top_at": "zone-boundary point k = (1, 0, 0)", "conduction_bottom_at": "Γ", "valence_spin_splitting_meV": 0, "valence_spin_splitting_coefficient_α_eV_Å": 0, "conduction_spin_splitting_meV": 0, "conduction_spin_splitting_coefficient_α_eV_Å": 0}, "ground_state": {"method": "r²SCAN", "program": "dft", "energy_above_hull_meV_per_atom": 15, "magnetic_order": "none"}, "notes_on_the_results": {"notes": ["Without the coupling, neither edge is a threefold level that lies clear of the other bands, so no split-off energy is given."]}, "run_times": {"this_property": ["r²SCAN+SOC single point with band energies (12 atoms, 63 k-points, with a search for the band edges over many further k-points): 12 s on 16 vCPUs (AMD EPYC)."]}}